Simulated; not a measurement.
{"formula": "Ag2Cu2Cl5", "space_group": "P2_1/m", "property": "effective masses", "method": {"name": "r²SCAN+rVV10 without spin–orbit coupling or phonons, as the bare bands' conductivity masses, averaged over each edge's carriers at 300 K", "program": "The DFT code and BoltzTraP2 26.3.1"}, "notes": ["The layers lie in the ab plane.", "A carrier's mass is the harmonic mean over directions.", "The distance to the next band is the least at one k-point, among the states within 0.1 eV of the edge.", "The masses are averaged over magnetic domains.", "The moments are held in their order, which a real crystal may have lost at 300 K. Another order, even of nearly the same energy, can halve or double a heavy mass.", "The remaining notes are on the crystal's structure and ground state.", "r²SCAN binds monovalent Cu in halides too weakly against divalent Cu and the metal, by 0.3 to 0.5 eV for each Cu atom in our tests against measurement. So it makes the real CuCl, CuBr and CuI unstable, and halides with less Cu too stable.", "Without a U, the gap in r²SCAN+rVV10 of a compound with moments on an open d shell can be several times too narrow.", "r²SCAN+rVV10 can choose the wrong magnetic order, or give one to a crystal that really has none."], "caution": "Some of these results are doubtful; see the notes after them.", "structure": {"cell": {"a": 6.438, "b": 7.049, "c": 8.8, "beta": 110.36}, "sites": [["Ag", "2e", 0.3175, 0.25, 0.1585], ["Ag", "2e", 0.6542, 0.25, 0.9804], ["Cu", "4f", 0.006, 0.0479, 0.694], ["Cl", "2a", 0, 0, 0], ["Cl", "2e", 0.1381, 0.25, 0.3931], ["Cl", "2e", 0.7352, 0.25, 0.6112], ["Cl", "4f", 0.3676, 0.0067, 0.7802]], "relaxed_in": "r²SCAN+rVV10", "starting_structure": "a calculated one from the Alexandria database"}, "values": {"electron_mass_mₑ": 7.0, "electron_masses_by_direction_mₑ": {"along b": 3.9, "at 9° from a": 7.1, "at 9° from the normal to the ab plane": 29}, "electron_mass_within_layers_mₑ": 5.1, "electron_density_of_states_mass_mₑ": 7.3, "effective_density_of_conduction_states_at_300_K_per_cm3": 5e+20, "distance_to_the_next_conduction_band_of_its_spin_eV": 0.0, "hole_mass_mₑ": 1.7, "hole_masses_by_direction_mₑ": {"along b": 0.74, "at 9° from a": 2.8, "at 9° from the normal to the ab plane": 9.9}, "hole_mass_within_layers_mₑ": 1.2, "hole_density_of_states_mass_mₑ": 2.0, "effective_density_of_valence_states_at_300_K_per_cm3": 7.3e+19, "distance_to_the_next_valence_band_of_its_spin_eV": 0.19}, "ground_state": {"method": "r²SCAN+rVV10", "program": "dft", "energy_above_hull_meV_per_atom": 40, "magnetic_order": "antiferromagnetic"}, "notes_on_the_results": {"notes": ["The gap of these bands, 0.31 eV, is well under HSE06's, 1.30, but HSE06 can overstate the gaps of such compounds, so either may be the nearer.", "The magnetic cell is twice as large as the crystal's primitive cell. That folds the bands, so the next band can be the same one, brought from another wavevector.", "The remaining notes are on the crystal's structure and ground state.", "The crystal's relaxation began in space group C2/m with 9 atoms in the primitive cell, and didn't keep that symmetry."], "on_the_method": {"known_error": "We have no test on magnets or on bands as narrow as its electrons', whose masses depend strongly on the functional, and whose real carriers often hop as small polarons."}}, "run_times": {"this_property": ["r²SCAN+rVV10 single point with band energies, 10 runs (36 atoms, 160 k-points, spin-polarised): from 1.8 min (bands at 1 k-point) to 7.4 min (bands at 160 k-points) on 16 vCPUs, summing to 45 min.", "BoltzTraP2, band interpolation and Boltzmann transport (36 atoms, 16 bands, 582 irreducible k-points): 9 s on 4 vCPUs (AMD EPYC).", "Together these used 12 vCPU-hours."]}}